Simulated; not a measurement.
{"formula": "Fr2CuCr4O14·2H2O", "space_group": "P-1", "property": "magnetic ordering temperature, exchange couplings and magnons", "method": {"name": "r²SCAN+U (U = 3 eV on Cu and 1 eV on Cr) fit to collinear orders' energies, with a classical Monte Carlo", "program": "The DFT code and UppASD 6.0.2", "known_error": "Our tests had too few crystals with such spins to give its error."}, "notes": ["These values belong to the calculated collinear order, which may well not be the real one, and another order would have others.", "The couplings are from the energies of collinear orders, with the relaxed crystal held. 14 runs were made, in cells of up to 54 atoms. The k-meshes have 12 to 18 points.", "Without a U, this fit gave KCuF₃ five times its measured temperature, so with spins on Cu its temperatures may be far too high.", "The model leaves out anisotropy, which can hold a collinear order against a small gain.", "The Curie–Weiss temperature is much rougher than an ordering temperature, and can have the wrong sign where couplings compete.", "A coupling's neighbours are the number of such pairs that an atom of its first site has, on average.", "With the same couplings, quantum spins S would have mean-field and Curie–Weiss temperatures (S + 1)/S times as large as these classical ones.", "With a U the couplings and magnons may still be too strong. Classical spins order too low, which can hide that in the temperature.", "The values leave out spin–orbit coupling.", "The remaining notes are on the crystal's structure and ground state.", "Nearly all the compounds of Fr from which the hull is built are copies of like elements' compounds, so a missing competing phase is likelier than usual.", "In our tests on ten oxides and oxychlorides of divalent Cu, the gap in r²SCAN with a U missed measured ones by 0.4 eV on average, and was from 1.0 too narrow to 0.4 too wide.", "r²SCAN+U can choose the wrong magnetic order, or give one to a crystal that really has none."], "caution": "Some of these results are doubtful; see the notes after them.", "values": {"curie_temperature_K": null, "mean_field_temperature_K": null, "curie_weiss_temperature_K": 0.12, "model_keeps_the_order": false, "magnon_bandwidth_meV": null, "mean_spins_with_what_they_induce_μB": {"Cu": 1.0}, "chief_couplings": [{"pair": "Cu–Cu", "distance_Å": 7.8, "neighbours": 2, "J_meV": 0.0}, {"pair": "Cu–Cu", "distance_Å": 7.92, "neighbours": 2, "J_meV": 0.02}]}, "structure": {"cell": {"a": 7.614, "b": 7.798, "c": 7.916, "alpha": 93.35, "beta": 117.85, "gamma": 97.71}, "sites": [["Fr", "2i", 0.2745, 0.6724, 0.7527], ["Cu", "1a", 0, 0, 0], ["Cr", "2i", 0.2524, 0.1598, 0.4743], ["Cr", "2i", 0.2939, 0.6439, 0.2483], ["O", "2i", 0.0935, 0.1471, 0.2424], ["O", "2i", 0.117, 0.5746, 0.2952], ["O", "2i", 0.1559, 0.2385, 0.598], ["O", "2i", 0.1835, 0.1623, 0.9466], ["O", "2i", 0.248, 0.8103, 0.1343], ["O", "2i", 0.3001, 0.9738, 0.5297], ["O", "2i", 0.3218, 0.4921, 0.1182], ["O", "2i", 0.4783, 0.2985, 0.5289], ["H", "2i", 0.215, 0.2823, 0.0137], ["H", "2i", 0.1441, 0.1755, 0.8118]], "relaxed_in": "r²SCAN+U (U = 3 eV on Cu and 1 eV on Cr)", "starting_structure": "a guess, made by putting other elements into another crystal's structure, with its cell estimated from like compounds, by learned potentials and a fit to DFT's volumes"}, "ground_state": {"method": "r²SCAN+U", "program": "dft", "energy_above_hull_meV_per_atom": 0, "magnetic_order": "ferromagnetic", "kind_of_order_is_decided_in_this_method": false}, "notes_on_the_results": {"notes": ["They are fitted to E = −Σ J e·e over pairs of unit vectors, so a positive J favours parallel spins. There are 4 couplings, out to 8.0 Å, which take in those of longer bonds. Of the couplings, 2 are too small to tell from none, and taken as none. The fit misses the energies by 0.00 meV per spin, where those energies span 0.04 meV per spin.", "All of one atom's couplings add up to: Cu +0.03 meV.", "Cooled in UppASD, the model ends in a spiral or canted state, under 0.01 meV per spin below this order. That gain is 21.6% of the cooled state's energy. In that state the Cu–Cu pairs at 7.80 Å that are parallel in this order have a mean cosine of −1.00.", "In a classical Monte Carlo (UppASD) the cooled state orders at 0.04 K, against 0.16 K in mean field. Since that state isn't the collinear order that was calculated, neither of its temperatures is given as a value. In one direction its order has next to no stiffness, since its layers or chains are hardly coupled or since couplings cancel, and a lone layer or chain of such spins never quite orders. So the Monte Carlo's figure is only an estimate: the temperature at which the order spreads across the finite sample that was simulated, or across one of its layers. Whether and where the real crystal orders would depend on its anisotropy and on quantum fluctuations, which are left out.", "The remaining notes are on the crystal's structure and ground state.", "The crystal's relaxation moved far from the starting structure.", "The magnetic order is undecided, since the lowest states are too close to rank with confidence. The spins lie 7.6 Å or more apart and hardly couple, so they would be paramagnetic at all but the lowest temperatures."]}, "run_times": {"this_property": ["r²SCAN+U single point, 14 runs (54 atoms, spin-polarised): from 49 s to 2.2 min (both of those: 18 k-points) on 16 vCPUs, summing to 23 min.", "UppASD, classical Heisenberg Monte Carlo temperature scan with the model's ground state (1 spin and 2 couplings per cell, supercells of some thousands of spins): 47 s on 16 vCPUs (Intel Xeon).", "Together these used 6.4 vCPU-hours."]}}